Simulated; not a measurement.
{"material": "amorphous Hf₅₁Zr₂₉Lu₁₂Ti₈ oxide", "nominal_atomic_percent": {"Hf": 17.35, "Lu": 4.08, "O": 65.99, "Ti": 2.72, "Zr": 9.86}, "how_its_cells_were_made": "The learned potential PET-MAD-S 1.6 cooled 6 melts of about 101 atoms (starting temperature 4300 to 4500 K) at 96 to 290 K/ps, with its pressure corrected to DFT's, to 45% of their starting temperature, and then to 300 K in a few ps. VASP, in r²SCAN+rVV10 without spin, then relaxed each glass's atoms and volume at 0 K. Springs kept the hot anions from pairing. So fast a quench leaves more disorder than a real glass has, and the composition may really crystallise or unmix.", "cell": "Number 4 of 6. One cell's values scatter about the glass's.", "atoms_in_the_cell": {"Hf": 17, "Lu": 4, "O": 66, "Ti": 3, "Zr": 10}, "structure": {"method": "A learned potential's quench, last relaxed in r²SCAN+rVV10 by our DFT code.", "cubic_cell_side_angstrom": 10.874, "positions_angstrom": {"Hf": [[5.79, 5.65, 0.4], [0.67, 7.79, 2.64], [2.39, 4.03, 1.07], [7.02, 10.25, 3.6], [3.0, 5.49, 8.27], [0.0, 5.91, 10.74], [2.67, 9.26, 8.47], [10.8, 4.84, 3.25], [5.84, 2.24, 5.07], [9.03, 2.02, 8.15], [7.4, 5.01, 3.84], [3.21, 9.72, 2.73], [8.71, 7.16, 5.7], [2.01, 2.09, 4.24], [0.5, 0.7, 10.2], [8.46, 7.66, 1.31], [10.44, 10.78, 2.38]], "Lu": [[1.93, 7.51, 5.74], [6.07, 7.77, 8.69], [10.17, 8.2, 8.4], [9.25, 2.12, 4.5]], "O": [[4.26, 2.06, 9.33], [7.65, 3.51, 7.91], [8.69, 0.45, 3.23], [1.72, 1.45, 6.15], [5.87, 3.7, 3.16], [3.66, 8.48, 1.03], [8.15, 7.37, 7.84], [10.77, 7.1, 6.41], [2.4, 8.41, 3.85], [2.04, 5.2, 10.18], [0.02, 3.66, 4.99], [6.9, 6.3, 5.16], [5.03, 0.47, 0.62], [9.49, 7.57, 10.49], [9.15, 4.69, 10.52], [2.1, 5.57, 6.48], [7.09, 0.55, 5.41], [6.92, 1.5, 9.27], [9.39, 1.09, 6.35], [9.94, 10.36, 0.27], [0.29, 4.27, 1.16], [5.84, 1.08, 3.38], [7.69, 1.77, 1.09], [1.54, 6.65, 1.26], [6.01, 3.68, 0.1], [9.74, 8.76, 2.66], [9.73, 9.36, 6.48], [10.06, 6.42, 1.8], [3.8, 2.61, 1.34], [7.73, 8.98, 4.99], [9.46, 1.83, 10.1], [10.63, 6.06, 8.72], [2.97, 0.69, 3.29], [2.4, 10.77, 10.4], [0.25, 1.37, 8.34], [5.26, 9.43, 2.79], [3.79, 2.66, 5.24], [6.4, 9.64, 7.31], [0.63, 9.89, 8.76], [4.54, 9.26, 9.43], [1.85, 7.74, 9.71], [9.2, 5.98, 4.1], [0.27, 0.93, 4.01], [1.96, 3.67, 7.9], [3.94, 5.45, 1.18], [7.48, 9.59, 1.52], [3.41, 7.54, 7.53], [9.06, 3.66, 2.84], [8.69, 10.72, 8.42], [1.83, 2.38, 10.69], [1.81, 3.74, 3.02], [6.63, 5.49, 9.26], [7.2, 6.04, 1.94], [0.91, 6.38, 4.01], [3.53, 0.18, 7.8], [4.39, 6.47, 9.78], [1.75, 9.45, 6.59], [6.55, 7.57, 0.06], [9.05, 5.3, 6.55], [10.78, 1.6, 1.35], [10.1, 3.69, 8.11], [4.48, 4.27, 7.81], [1.26, 9.68, 1.97], [7.51, 3.32, 5.08], [6.76, 9.82, 9.87], [5.47, 1.88, 7.1]], "Ti": [[2.98, 7.02, 0.08], [8.06, 10.25, 6.58], [3.4, 1.38, 10.78]], "Zr": [[0.21, 4.82, 6.77], [3.27, 2.3, 7.27], [5.8, 2.31, 1.74], [0.38, 0.03, 6.83], [9.4, 3.06, 0.88], [8.59, 5.28, 8.5], [5.95, 3.38, 8.89], [5.5, 0.13, 8.49], [5.52, 9.33, 0.63], [8.11, 0.21, 10.59]]}}, "density": {"method": "The volume that VASP's r²SCAN+rVV10 gave after the learned potential's quench.", "known_error": "It was 4% from the measured density (root mean square) in 45 oxide glasses and dense films.", "g_per_cm3": 7.55}, "thermal_conductivity": {"method": "Calculated by the harmonic theory of Allen and Feldman, in r²SCAN+rVV10 without spin, by our plane-wave PAW DFT code. That relaxed the cell's atoms again at its volume, to 0.003 eV/Å, and found its force constants by perturbation theory, at 500 eV and Γ. They were interpolated to 4×4×4 wavevectors, with the long-ranged forces of the Born charges. A mode's diffusivity sums its couplings to the others by the heat flux, and we gave that sum's delta function a Gaussian's standard deviation of 1.2 meV, which is four spacings of the lower half of the modes. The modes have Bose–Einstein statistics, and the structure is frozen at every temperature. Anharmonicity, the long free paths of sound waves, any electrons' heat and a film's interfaces are left out.", "known_error": "It usually reads low, and it failed its check on films. For about 55 bulk oxide glasses at room temperature, it gave a median 0.8 of the measured value, and 0.65 to 1.1 for eight in ten. About a quarter of those were measured as diffusivities, which we multiplied by our own heat capacities. For 19 oxide and nitride films the median was 0.8 too, but that range was 0.5 to 1.6, and it predicted the changes between one laboratory's films no better than assuming none. In–Zn and In–Ga–Zn oxides read 0.45 to 0.75, and no oxide of Hf or Zr could be checked. Other temperatures are nearly unchecked, and the cold values can be much lower still, as Si₃N₄'s was at 100 K.", "at_300_k_w_per_m_k": 0.804, "along_x_y_and_z_at_300_k_w_per_m_k": [0.829, 0.827, 0.756], "by_temperature_w_per_m_k": {"100 K": 0.373, "150 K": 0.531, "200 K": 0.652, "250 K": 0.741, "300 K": 0.804, "400 K": 0.882, "500 K": 0.926, "600 K": 0.952}}, "dielectric_response": {"method": "Perturbation theory in r²SCAN+rVV10 by our DFT code, on a shifted 2×2×2 mesh, with the ions' part from the harmonic modes at Γ. One soft mode can dominate that part in a cell.", "known_error": "These weren't themselves checked against measurements. In 356 oxide cells both constants were a median 2% above those of a method in VASP, whose static constant erred by about 25% against measured oxides. That one was 1.6 to 1.8 times too high for five of nine films with much La or Zr, and only 0.4 to 0.6 of the four highest measured constants, those of Nb₂O₅, SrTa₂O₆, LaLuO₃ and a bismuth borate.", "electronic_dielectric_constant": 4.34, "static_dielectric_constant": 17.2, "mean_born_charges_e": {"Hf": 4.87, "Lu": 3.82, "O": -2.45, "Ti": 4.59, "Zr": 4.97}}, "notes_on_the_results": {"remarks": ["2 of the 6 melts showed Bragg peaks at first, and ended amorphous only when cooled again, faster."]}, "run_times": ["r²SCAN+rVV10 relaxation, perturbation theory with a field and Allen–Feldman sums in our DFT code (100 atoms): 802 s on 16 vCPUs (AMD EPYC)."]}